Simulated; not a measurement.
{"formula": "ZnNiGeO4", "space_group": "P4_122", "property": "magnetic ground state among collinear orders", "method": {"name": "r²SCAN+U (U = 2.4 eV on Ni)", "program": "dft", "known_error": "On oxides and halides with a U in our tests, it told rightly whether a magnet has a net moment or is an antiferromagnet in 158 of 184, missed measured ordered moments by 0.3 μB on average, and gave an order to 10 of 11 that really have none. Its competing phases and elements may have used one too. Put on one zero, their energies agreed within 0.13 meV per atom in nine of ten, but about one magnetic run in fifty ended in another state."}, "notes": ["The moments are spins alone, and a site's is that within a sphere whose radius is about 0.4 of its atom's shortest bond.", "A label such as O1 counts that element's sites, in the structure's order.", "In our tests on oxides of divalent Mn or Ni, the gap in r²SCAN with a U was mostly too narrow, by up to 1.8 eV."], "caution": "Some of these results are doubtful; see the notes after them.", "structure": {"cell": {"a": 5.892, "c": 8.237}, "sites": [["Zn", "4c", 0.2478, 0.2478, 0.375], ["Ni", "4a", 0, 0.2507, 0], ["Ge", "4b", 0.5, 0.2463, 0], ["O", "8d", 0.033, 0.2677, 0.7501], ["O", "8d", 0.2684, 0.481, 0.9817]], "relaxed_in": "r²SCAN+U (U = 2.4 eV on Ni)", "starting_structure": "a calculated one from the Open Quantum Materials Database"}, "values": {"magnetic_order": "antiferromagnetic", "kind_of_order_is_decided_in_this_method": true, "net_moment_μB_per_formula_unit": 0.0, "site_moments_μB": {"Ni": [1.68, -1.68], "O1": [0.08, -0.08], "O2": [0.04, -0.04]}, "list_of_orders": [{"order": "the ground state's order (spins opposed in none of the Ni–Ni pairs at 2.93 Å, half at 5.06 Å, all at 5.09 Å and all at 5.89 Å)", "energy_meV_per_magnetic_atom": -2.9}, {"order": "spins opposed in half of the Ni–Ni pairs at 2.93 Å, half at 5.06 Å, half at 5.09 Å and all at 5.89 Å", "energy_meV_per_magnetic_atom": -0.3}, {"order": "parallel spins", "energy_meV_per_magnetic_atom": 0}, {"order": "spins opposed in all of the Ni–Ni pairs at 2.93 Å, half at 5.06 Å, none at 5.09 Å and all at 5.89 Å", "energy_meV_per_magnetic_atom": 2.5}]}, "ground_state": {"method": "r²SCAN+U", "program": "dft", "energy_above_hull_meV_per_atom": 0}, "notes_on_the_results": {"notes": ["By their coarse meshes of k-points, the list's energies can be several meV off.", "Spins are parallel out to 2.93 Å, and opposed in half of the Ni–Ni pairs at 5.06 Å and in all at 5.09 Å. The spins form (110) layers 2.1 Å apart, two up and two down.", "This is the lowest state found from eight collinear starts. The list's distances and energies, per Ni, are from rougher runs with fewer k-points, on the structure relaxed from parallel spins. With the full k-points, and relaxed only where that promised a gain, this state lies 2.9 meV per Ni below parallel spins. Relaxing this order promised next to no gain, so its structure is the one to which the parallel start relaxed. The list leaves out further states, from +3.2 up."]}}